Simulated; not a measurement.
{"formula": "AgIn3Sb2Te2", "space_group": "P-4m2", "property": "band gap under pressure", "method": {"name": "r²SCAN+rVV10, from cells of slightly less and more volume with the shape and atoms relaxed, at 0 K", "program": "dft", "known_error": "In our tests of r²SCAN on nine mostly stiff crystals without moments, the gap's dE/d ln V was on average 1.0 eV from the measured one and its dE/dP 7 meV per GPa, though a soft crystal's error per GPa can be many times that."}, "notes": ["The remaining notes are on the crystal's structure and ground state.", "r²SCAN+rVV10 puts Cu's and Ag's filled d levels too high, so such a compound's gap is typically 0.6 to 1.1 eV too narrow, and can close."], "caution": "Some of these results are doubtful; see the notes after them.", "values": {"gap_slope_with_pressure_meV_per_GPa": 80.7, "gap_slope_with_log_volume_eV": -3.63, "least_direct_gap_slope_with_log_volume_eV": -3.63, "hydrostatic_bulk_modulus_GPa": 45.0}, "structure": {"cell": {"a": 4.579, "c": 13.01}, "sites": [["Ag", "1a", 0, 0, 0], ["In", "1d", 0, 0, 0.5], ["In", "2f", 0.5, 0.5, 0.2485], ["Sb", "2g", 0, 0.5, 0.374], ["Te", "2g", 0, 0.5, 0.8799]], "relaxed_in": "r²SCAN+rVV10", "starting_structure": "a calculated one, made by putting other elements into a structure from the Materials Project or the Crystallography Open Database and relaxing it with the learned potential PET-OMat"}, "ground_state": {"method": "r²SCAN+rVV10", "program": "dft", "energy_above_hull_meV_per_atom": 12, "band_gap_eV": 0.1, "band_gap_with_spin_orbit_eV": 0.0, "magnetic_order": "none"}, "notes_on_the_results": {"notes": ["With 1% less and more volume (steps of 0.01 in ln V), and the shape and atoms relaxed, the pressure changes by +0.46 and −0.44 GPa, which is a bulk modulus of 45.0 GPa. Each 1% of volume changes a by 0.33% and c by 0.34%.", "The r²SCAN+rVV10 gap changes by +36 meV when squeezed and by −36 meV when stretched, so dE/d ln V is −3.63 eV and dE/dP is 80.7 meV per GPa.", "The gap stays direct, so the least direct gap has nearly the same slope.", "Spin–orbit coupling closes the gap in r²SCAN+rVV10, so these values, which leave it out, may be far off."]}, "run_times": {"this_property": ["r²SCAN+rVV10 relaxation in a fixed cell, 5 runs (8 atoms, 324 k-points): from 16 s to 37 s (both of those: 1 step) on 16 vCPUs, summing to 2.4 min.", "r²SCAN+rVV10 single point with band energies, 3 runs (8 atoms): from 9 s (100 k-points, bands at 69 k-points) to 19 s (243 k-points, bands at 103 k-points) on 16 vCPUs (AMD EPYC), summing to 42 s.", "Together these used 49 vCPU-minutes."]}}